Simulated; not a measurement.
{"formula": "PrCo2B2", "space_group": "I4/mmm", "property": "Bader charges", "method": {"name": "r²SCAN, with Bader's analysis of the density", "program": "our DFT code", "known_error": "In our tests on ten compounds of lanthanides with 4f in the core, our DFT code's charge on the lanthanide was 0.03 to 0.08 e higher than VASP's, and no other element's differed by more."}, "notes": ["A Bader charge is not an oxidation state: in a salt it's usually smaller, and in an alloy it also counts how the atoms share the space.", "Our own script averages the atoms' charges, and gives any maximum of the density on a bond between two like atoms of a non-metal or metalloid to those atoms.", "Electrons between the atoms, as in an electride, count as an atom's unless the density has a maximum there.", "The remaining notes are on the crystal's structure and ground state.", "Pr is calculated as trivalent, with its 4f electrons held in the core, so their moment and levels are left out. Its PAW file is pslibrary's, regenerated with an added f projector that was set by agreement with VASP."], "caution": "The crystal's structure or ground state is in some doubt; see the notes after the results.", "values": {"mean_charges_e": {"Pr": 1.57, "Co": -0.17, "B": -0.62}, "mean_basin_volumes_Å3": {"Pr": 19.1, "Co": 11.4, "B": 11.2}}, "structure": {"cell": {"a": 3.57, "c": 10.1}, "sites": [["Pr", "2a", 0, 0, 0], ["Co", "4d", 0, 0.5, 0.25], ["B", "4e", 0, 0, 0.3331]], "relaxed_in": "r²SCAN", "starting_structure": "a calculated one from the Materials Project"}, "ground_state": {"method": "r²SCAN", "program": "our DFT code", "energy_above_hull_meV_per_atom": 0, "magnetic_order_without_4f_moments": "none"}, "notes_on_the_results": {"notes": ["The remaining notes are on the crystal's structure and ground state.", "Learned potentials relaxed some other structures of this formula and put them higher, and DFT didn't calculate them, so one may still be lower."]}, "run_times": {"this_property": ["Our DFT code, r²SCAN single point with Bader charges (5 atoms, 1,600 k-points): 19 s on 4 vCPUs (AMD EPYC)."]}}